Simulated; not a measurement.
{"material": "amorphous Nb₁₂Ba₉Te₇₉ oxide", "family": "optical oxide films and glasses", "design": {"base": "Te", "second": "Ba", "second_percent": 9, "third": "Nb", "third_percent": 12, "fourth": null, "fourth_percent": 0}, "nominal_atomic_percent": {"Ba": 3.03, "Nb": 4.04, "O": 66.33, "Te": 26.6}, "method": "The learned potential PET-MAD-S 1.6 cooled 6 melts of about 100 atoms (starting temperature 2800 to 3200 K) at 63 to 70 K/ps, with its pressure corrected to DFT's, to 45% of their starting temperature, and then to 300 K in a few ps. r²SCAN+rVV10 then relaxed each glass's atoms and volume at 0 K. Springs kept the hot anions from pairing. So fast a quench leaves more disorder than a real glass has, and the composition may really crystallise or unmix. VASP then calculated the cells in r²SCAN+rVV10 at one k-point, without spin. A cell counts as relaxed if no force is over 0.15 eV/Å. A learned potential proposes how the ions follow a strain or a field, and directions in which it slides are pinned. That can leave one cell's modulus a fifth too high. The moduli are Voigt's averages, an upper bound. Neighbours are counted within 1.32 times the cation's usual distance to its three nearest anions, and their means are over the cations. The mean bond length averages each kind of bond's median. The formation energy is from the elements' crystals and molecules, whose runs had their own cutoff and k-meshes, with no correction. The electrons' responses are plain r²SCAN's. The spectrum is of independent electrons on a finer mesh, with the empty bands raised by HSE06's shift. Tauc's line is fitted where α is 30,000 to 200,000 per cm, and no gap is given where it ends well below the cells' lowest transitions. The index is at 633 nm, from ε∞ in a finite field, with that spectrum's dispersion.", "check_against_measurements": {"summary": "Against measurements on dense films and bulk glasses of oxides and oxynitrides, this method's mean error, and its root-mean-square error in a change, were: density 1% low and 5% (45 cases); Young's modulus 18% low and 21% (29 cases); index 1% high and 3% (34 cases); dielectric constant κ 3% low and 37% (76 cases); Tauc gap 13% low and 23% (31 cases, and 1 with no value). Over amorphous materials of all sorts, they were 1% high and 2% for 50 bond lengths, and 1% high and 13% for 53 coordination numbers. No formation energy or thermal conductivity was compared.", "properties": {"density": {"bar": "met", "least_change_taken_as_resolved": "12%"}, "Young's modulus": {"bar": "missed, with an error in a change of 21% (23% among films), against a bar of 11% and 64% for predicting no change", "least_change_taken_as_resolved": "26%"}, "refractive index": {"bar": "missed, with an error in a change of 4.1% among films, against a bar of 3.5% and 19% for predicting no change", "least_change_taken_as_resolved": "7%"}, "dielectric constant κ": {"bar": "missed, with an error in a change of 37% (45% among films), against a bar of 15% and 90% for predicting no change", "least_change_taken_as_resolved": "57%"}, "Tauc gap": {"bar": "missed, with an error in a change of 23%, against a bar of 9% and 39% for predicting no change", "least_change_taken_as_resolved": "26%"}, "mean bond length": {"bar": "missed, with an error in a change of 2.7% among films, against a bar of 2% and 22% for predicting no change", "least_change_taken_as_resolved": "4%"}, "mean coordination number": {"bar": "missed, with an error in a change of 13% (15% among films), against a bar of 10% and 69% for predicting no change", "least_change_taken_as_resolved": "17%"}}}, "density_g_per_cm3": {"mean": 5.357, "standard_error": 0.031, "cells": 6}, "youngs_modulus_gpa": {"mean": 43.505, "standard_error": 1.534, "cells": 6}, "refractive_index": {"mean": 2.133, "standard_error": 0.007, "cells": 4}, "static_dielectric_constant": {"mean": 22.573, "standard_error": 0.803, "cells": 4}, "tauc_gap_ev": {"mean": 3.632, "standard_error": 0.08, "cells": 4}, "mean_coordination": {"mean": 4.622, "standard_error": 0.042, "cells": 6}, "mean_bond_length_angstrom": {"mean": 2.106, "standard_error": 0.008, "cells": 6}, "formation_energy_ev_per_atom": {"mean": -1.507, "standard_error": 0.004, "cells": 6}, "reuss_lower_bound_on_youngs_modulus_gpa": 36.625, "neighbours": {"Ba": {"O": {"number": 8.611, "median_distance_angstrom": 2.832}}, "Nb": {"O": {"number": 5.917, "median_distance_angstrom": 1.997}}, "O": {"Ba": {"number": 0.391, "median_distance_angstrom": 2.832}, "Nb": {"number": 0.359, "median_distance_angstrom": 1.997}, "Te": {"number": 1.596, "median_distance_angstrom": 1.952}}, "Te": {"O": {"number": 3.975, "median_distance_angstrom": 1.952}}}, "spectrum": {"note": "Near and below the gap it includes the defect states that so fast a quench leaves.", "photon_energy_ev": [2.6, 3.1, 3.6, 4.1, 4.6, 5.1, 5.6, 6.1, 6.6], "epsilon_2": [0.0, 0.0, 0.002, 0.435, 1.708, 3.211, 4.471, 5.344, 5.542]}, "notes_on_the_results": {"remarks": ["HSE06's highest filled and lowest empty levels at Γ, which may be a defect's, lie 3.80, 3.90, 3.70, 3.92 eV apart in the cells. It puts the six levels on each side of the gap 0.89 eV further apart, on average, than r²SCAN does.", "Tauc's line is fitted to the cells' mean r²SCAN spectrum of independent electrons, raised by that much, where α is 30,000 to 200,000 cm⁻¹. α first reaches 10,000 cm⁻¹ at 3.90 eV and 100,000 cm⁻¹ at 4.45 eV.", "The cells' own indices are 2.144, 2.121, 2.145, 2.119, and those cells' mean density is 5.377 g/cm³."]}, "run_times": ["melt and quench on the learned potential PET-MAD-S 1.6 (with VASP's single points, to correct its pressure), 6 runs (98 to 101 atoms): 6,973 to 12,409 s each on 4 vCPUs (AMD EPYC).", "r²SCAN+rVV10 relaxation in VASP, 6 runs (98 to 101 atoms): 706 to 3,034 s each on 16 vCPUs (AMD EPYC, Intel Xeon).", "r²SCAN response to a field in VASP, 4 runs (98 to 101 atoms): 1,636 to 2,931 s each on 16 vCPUs (AMD EPYC, Intel Xeon).", "r²SCAN+rVV10 force constants in VASP, 4 runs (98 to 101 atoms): 623 to 1,157 s each on 16 vCPUs (AMD EPYC, Intel Xeon).", "r²SCAN+rVV10 elastic constants in VASP, 6 runs (98 to 101 atoms): 1,103 to 2,515 s each on 16 vCPUs (AMD EPYC, Intel Xeon).", "HSE06 levels in VASP, 4 runs (98 to 101 atoms): 188 to 387 s each on 16 vCPUs (AMD EPYC, Intel Xeon).", "r²SCAN optical spectrum in VASP, 4 runs (98 to 101 atoms): 704 to 1,619 s each on 16 vCPUs (AMD EPYC)."]}